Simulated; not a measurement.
{"formula": "KCePuS4", "space_group": "Imma", "property": "magnetic ground state among collinear orders", "method": {"name": "r²SCAN+rVV10", "program": "dft", "known_error": "On compounds of Ce, Yb and the actinides in our tests, it told rightly whether a magnet has a net moment or is an antiferromagnet in 29 of 41, and gave moments to 30 of 43 that have no magnetic order."}, "notes": ["The moments are spins alone, and a site's is that within a sphere whose radius is about 0.4 of its atom's shortest bond.", "A label such as S1 counts that element's sites, in the structure's order.", "The values with spin–orbit coupling rest on a further run, with no atom moved and the spins started along c. All the others leave it out. A small change in an actinide's spin doesn't show that the coupling matters little.", "The polarisation is averaged over about 0.1 eV.", "r²SCAN leaves the 4f electron of trivalent Ce at the Fermi level, which can make an insulator a metal. A partly filled 4f shell has several states in r²SCAN, and a calculation can end in one that is up to 0.1 eV per atom above the lowest.", "A partly filled 5f shell has several states in r²SCAN, and a calculation can end in one that is up to 0.1 eV per atom above the lowest, with another gap and another ranking of the magnetic orders.", "The moments on plutonium are the spins alone, without the orbital moment, which opposes the spin and is usually as large or larger. The real moments on plutonium, and their order, may be quite different, or they may vanish. With five 5f electrons plutonium's real moment is about 1 μB at most, and with six it is zero, so a larger spin here doesn't mean a larger real moment.", "r²SCAN+rVV10 can give a metal moments that are too large, or that the real one lacks, and can choose the wrong order.", "The moment on Ce is the spin alone, without the orbital moment, which opposes the spin and is usually larger."], "caution": "Some of these results are doubtful; see the notes after them.", "values": {"magnetic_order": "ferromagnetic", "kind_of_order_is_decided_in_this_method": false, "net_moment_μB_per_formula_unit": 5.0, "magnetisation_T": 0.27, "site_moments_μB": {"Ce": 0.64, "Pu": 4.33, "S1": -0.08, "S2": -0.06}, "spin_polarisation_at_fermi_level_percent": 100, "whole_band_gap_of_the_insulating_spin_eV": 2.59, "with_spin_orbit": {"sizes_of_spin_moments_μB": {"Ce": 0.66, "Pu": 4.12}, "net_spin_moment_μB_per_formula_unit": 4.84}, "without_it_on_the_same_k_points": {"sizes_of_spin_moments_μB": {"Ce": 0.6, "Pu": 4.36}, "net_spin_moment_μB_per_formula_unit": 5.0}, "list_of_orders": [{"order": "spins opposed in half of the Pu–Pu pairs at 4.21 Å, half of the Ce–Ce pairs at 4.25 Å and 1/4 of the Ce–Pu pairs at 4.21 Å", "energy_meV_per_magnetic_atom": -15.7}, {"order": "spins opposed in half of the Pu–Pu pairs at 4.21 Å, half of the Ce–Ce pairs at 4.25 Å and 3/4 of the Ce–Pu pairs at 4.21 Å", "energy_meV_per_magnetic_atom": -12.3}, {"order": "Ce opposed to Pu (spins opposed in none of the Pu–Pu pairs at 4.21 Å, none of the Ce–Ce pairs at 4.25 Å and all of the Ce–Pu pairs at 4.21 Å)", "energy_meV_per_magnetic_atom": -9.2}, {"order": "spins opposed in all of the Pu–Pu pairs at 4.21 Å, none of the Ce–Ce pairs at 4.25 Å and half of the Ce–Pu pairs at 4.21 Å", "energy_meV_per_magnetic_atom": -5.5}, {"order": "parallel spins", "energy_meV_per_magnetic_atom": 0}]}, "structure": {"cell": {"a": 8.413, "b": 8.504, "c": 11.872}, "sites": [["K", "4e", 0, 0.25, 0.6269], ["Ce", "4a", 0, 0, 0], ["Pu", "4c", 0.25, 0.25, 0.25], ["S", "8h", 0, 0.0431, 0.2341], ["S", "8i", 0.214, 0.25, 0.0203]], "relaxed_in": "r²SCAN+rVV10", "starting_structure": "a calculated one from the Alexandria database"}, "ground_state": {"method": "r²SCAN+rVV10", "program": "dft", "energy_above_hull_meV_per_atom": 88}, "notes_on_the_results": {"notes": ["By their coarse meshes of k-points, the list's energies can be several meV off.", "The magnetic order is undecided, since the lowest states are too close to rank with confidence. One of them has a net moment of 0.5 μB per formula unit, and the values are for another.", "This is the lowest state found from 11 collinear starts. The list's distances and energies, per Ce or Pu atom, are from rougher runs with fewer k-points, on the structure relaxed from parallel spins. With the two compared states relaxed and with the full k-points, the best other state lies 6.2 meV per Ce or Pu atom higher. The list leaves out further states, from −5.3 up.", "It is a half-metal, with its gap in the minority spin. r²SCAN puts the filled 5f levels of plutonium too high and the empty ones too low, which can close a gap, and then makes its magnetic order and spin polarisation unreliable.", "Spin–orbit coupling takes the ground state's density of states at the Fermi level from 1.50 to 1.93 per eV per atom. So large a change may come from a sharp peak, and is then unreliable."]}}